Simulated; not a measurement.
{"series": "Reductive elimination of H–OtBu from MH2(OtBu), in the gas", "what_changes": "the central atom, M", "about": "These values are gathered from the members' own records, and the series may have further members that aren't given here. A pair of members is compared in the methods that have both. The methods disagree on it if two put it in opposite orders, each by more than any stated margin, and it's otherwise too close to tell if one is within that margin. Signs are counted likewise. A percentage is null where the mean size is within the margin. Agreement between methods doesn't show that they're right.", "quantities": [{"quantity": "the reaction's enthalpy at 298 K, in kJ/mol", "methods_and_checks": ["Single points, in Gaussian bases, on PBE0-D3(BJ) structures, with shared vibrational and spin–orbit terms. CCSD(T) is in a triple-zeta basis, with MP2's correction to quadruple zeta. A member may never have been made. The check that follows covers only the members that are marked as within it. On 16 measured enthalpies of reductive elimination (of H2, CH4, SiH4 or a halogen, mostly from groups 13 and 14), ωB97M-V is off by a mean of 11 kJ/mol (3.7%), and passes the marks that were set beforehand."], "members": [{"member": "BH2(OtBu)", "note": "The DFT code warned of BH in r²SCAN-D4 (unstable start), so that method's value is less sure.", "ωB97M-V": 494.2, "PBE0-D3(BJ)": 510.7, "r²SCAN-D4": 514.9, "ωB97M(2)": 499.3, "CCSD(T)": 475.9}, {"member": "AlH2(OtBu)", "ωB97M-V": 247.2, "PBE0-D3(BJ)": 249.1, "r²SCAN-D4": 273.1, "ωB97M(2)": 249.0, "CCSD(T)": 249.8}, {"member": "GaH2(OtBu)", "ωB97M-V": 119.5, "PBE0-D3(BJ)": 124.7, "r²SCAN-D4": 144.1, "ωB97M(2)": 130.9, "CCSD(T)": 123.7}, {"member": "PH2(OtBu)", "ωB97M-V": 219.8, "PBE0-D3(BJ)": 205.5, "r²SCAN-D4": 202.8, "ωB97M(2)": 213.6, "CCSD(T)": 203.4}, {"member": "AsH2(OtBu)", "ωB97M-V": 122.0, "PBE0-D3(BJ)": 123.5, "r²SCAN-D4": 124.6, "ωB97M(2)": 131.1, "CCSD(T)": 120.0}, {"member": "SbH2(OtBu)", "ωB97M-V": 86.9, "PBE0-D3(BJ)": 86.2, "r²SCAN-D4": 87.2, "ωB97M(2)": 93.6, "CCSD(T)": 85.7}, {"member": "BiH2(OtBu)", "note": "BiH has a degenerate ground state, whose spin–orbit lowering (about 30 kJ/mol to first order) is treated only roughly, and may be missed in part or wholly. Every method shares that error.", "ωB97M-V": -6.9, "PBE0-D3(BJ)": -4.2, "r²SCAN-D4": -2.6, "ωB97M(2)": -1.0, "CCSD(T)": -4.9}], "agreement": {"margin": 4.0, "all methods": {"on_each_member's_sign": {"agree": 6, "disagree": 0, "too_close_to_tell": 1}, "on_each_pair's_order": {"agree": 20, "disagree": 0, "too_close_to_tell": 1}}, "PBE0-D3(BJ) against ωB97M-V": {"on_each_member's_sign": {"agree": 7, "disagree": 0}, "on_each_pair's_order": {"agree": 20, "disagree": 0, "too_close_to_tell": 1}, "mean_difference": 1.83, "mean_absolute_difference_as_percent_of_the_mean_size": 3.3, "mean_absolute_difference_in_changes_between_members_as_percent_of_their_mean_size": 5.5}, "r²SCAN-D4 against ωB97M-V": {"on_each_member's_sign": {"agree": 6, "disagree": 0, "too_close_to_tell": 1}, "on_each_pair's_order": {"agree": 20, "disagree": 0, "too_close_to_tell": 1}, "mean_difference": 8.77, "mean_absolute_difference_as_percent_of_the_mean_size": 7.4, "mean_absolute_difference_in_changes_between_members_as_percent_of_their_mean_size": 10.2}, "ωB97M(2) against ωB97M-V": {"on_each_member's_sign": {"agree": 6, "disagree": 0, "too_close_to_tell": 1}, "on_each_pair's_order": {"agree": 20, "disagree": 0, "too_close_to_tell": 1}, "mean_difference": 4.83, "mean_absolute_difference_as_percent_of_the_mean_size": 3.6, "mean_absolute_difference_in_changes_between_members_as_percent_of_their_mean_size": 3.6}, "CCSD(T) against ωB97M-V": {"on_each_member's_sign": {"agree": 7, "disagree": 0}, "on_each_pair's_order": {"agree": 20, "disagree": 0, "too_close_to_tell": 1}, "mean_difference": -4.16, "mean_absolute_difference_as_percent_of_the_mean_size": 3.6, "mean_absolute_difference_in_changes_between_members_as_percent_of_their_mean_size": 5.7}}}, {"quantity": "the saddle point's enthalpy over the separate reactants at 298 K, in kJ/mol", "methods_and_checks": ["Single points, in Gaussian bases, on PBE0-D3(BJ) structures, with shared vibrational and spin–orbit terms. CCSD(T) is in a triple-zeta basis, with MP2's correction to quadruple zeta. A member may never have been made. The check that follows covers only the members that are marked as within it. A check on 9 measured activation energies (of β-hydride elimination from alkyls of B, Al and Ga, and of the decay of SiH4, Si2H6 and GeH4) missed its marks, as only 5 gave a saddle in PBE0. With ωB97M-V added for such saddles, 9 of the same cases give one, and ωB97M-V is off by a mean of 10 kJ/mol (6.3%), and most on Si2H6, whose saddle lies under its products. Its changes between like molecules are 83% off, and too few are clear for a verdict."], "members": [{"member": "BH2(OtBu)", "note": "In enthalpy the saddle lies below the separate products, so parting those takes more than this barrier. The DFT code warned of BH in r²SCAN-D4 (unstable start), so that method's value is less sure.", "ωB97M-V": 445.6, "PBE0-D3(BJ)": 440.2, "r²SCAN-D4": 435.7, "ωB97M(2)": 452.9, "CCSD(T)": 446.3}, {"member": "AlH2(OtBu)", "ωB97M-V": 294.0, "PBE0-D3(BJ)": 278.4, "r²SCAN-D4": 276.7, "ωB97M(2)": 296.4, "CCSD(T)": 292.7}, {"member": "GaH2(OtBu)", "ωB97M-V": 231.7, "PBE0-D3(BJ)": 219.7, "r²SCAN-D4": 213.1, "ωB97M(2)": 234.7, "CCSD(T)": 229.0}, {"member": "PH2(OtBu)", "note": "The saddle is a singlet, and leads to products of that spin or to their complex. Reaching the triplet product needs a change of spin, and a saddle in that spin may lie lower.", "ωB97M-V": 258.6, "PBE0-D3(BJ)": 251.6, "r²SCAN-D4": 245.5, "ωB97M(2)": 258.7, "CCSD(T)": 257.6}, {"member": "AsH2(OtBu)", "note": "The saddle is a singlet, and leads to products of that spin or to their complex. Reaching the triplet product needs a change of spin, and a saddle in that spin may lie lower.", "ωB97M-V": 205.1, "PBE0-D3(BJ)": 198.0, "r²SCAN-D4": 190.9, "ωB97M(2)": 204.2, "CCSD(T)": 200.2}, {"member": "SbH2(OtBu)", "note": "The saddle is a singlet, and leads to products of that spin or to their complex. Reaching the triplet product needs a change of spin, and a saddle in that spin may lie lower.", "ωB97M-V": 193.4, "PBE0-D3(BJ)": 183.3, "r²SCAN-D4": 177.1, "ωB97M(2)": 190.3, "CCSD(T)": 186.4}, {"member": "BiH2(OtBu)", "note": "The saddle is a singlet, and leads to products of that spin or to their complex. Reaching the triplet product needs a change of spin, and a saddle in that spin may lie lower. BiH has a degenerate ground state, whose spin–orbit lowering (about 30 kJ/mol to first order) is treated only roughly, and may be missed in part or wholly. Every method shares that error.", "ωB97M-V": 150.0, "PBE0-D3(BJ)": 140.9, "r²SCAN-D4": 136.0, "ωB97M(2)": 145.6, "CCSD(T)": 142.4}], "agreement": {"margin": 4.0, "all methods": {"on_each_member's_sign": {"agree": 7, "disagree": 0}, "on_each_pair's_order": {"agree": 21, "disagree": 0}}, "PBE0-D3(BJ) against ωB97M-V": {"on_each_member's_sign": {"agree": 7, "disagree": 0}, "on_each_pair's_order": {"agree": 21, "disagree": 0}, "mean_difference": -9.47, "mean_absolute_difference_as_percent_of_the_mean_size": 3.7, "mean_absolute_difference_in_changes_between_members_as_percent_of_their_mean_size": 3.8}, "r²SCAN-D4 against ωB97M-V": {"on_each_member's_sign": {"agree": 7, "disagree": 0}, "on_each_pair's_order": {"agree": 21, "disagree": 0}, "mean_difference": -14.8, "mean_absolute_difference_as_percent_of_the_mean_size": 5.8, "mean_absolute_difference_in_changes_between_members_as_percent_of_their_mean_size": 3.2}, "ωB97M(2) against ωB97M-V": {"on_each_member's_sign": {"agree": 7, "disagree": 0}, "on_each_pair's_order": {"agree": 21, "disagree": 0}, "mean_difference": 0.629, "mean_absolute_difference_as_percent_of_the_mean_size": 1.2, "mean_absolute_difference_in_changes_between_members_as_percent_of_their_mean_size": 4.4}, "CCSD(T) against ωB97M-V": {"on_each_member's_sign": {"agree": 7, "disagree": 0}, "on_each_pair's_order": {"agree": 21, "disagree": 0}, "mean_difference": -3.4, "mean_absolute_difference_as_percent_of_the_mean_size": 1.4, "mean_absolute_difference_in_changes_between_members_as_percent_of_their_mean_size": 3.5}}}]}